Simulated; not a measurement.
{"material": "amorphous Hf₈₅Lu₉Sr₆ oxide", "nominal_atomic_percent": {"Hf": 29.36, "Lu": 3.11, "O": 65.46, "Sr": 2.07}, "how_its_cells_were_made": "The learned potential PET-MAD-S 1.6 cooled 6 melts of about 100 atoms (starting temperature 4200 to 4500 K) at 92 to 99 K/ps, with its pressure corrected to DFT's, to 45% of their starting temperature, and then to 300 K in a few ps. VASP, in r²SCAN+rVV10 without spin, then relaxed each glass's atoms and volume at 0 K. Springs kept the hot anions from pairing. So fast a quench leaves more disorder than a real glass has, and the composition may really crystallise or unmix.", "cell": "Number 3 of 6. One cell's values scatter about the glass's.", "atoms_in_the_cell": {"Hf": 29, "Lu": 4, "O": 66, "Sr": 2}, "structure": {"method": "A learned potential's quench, last relaxed in r²SCAN+rVV10 by our DFT code.", "cubic_cell_side_angstrom": 10.918, "positions_angstrom": {"Hf": [[10.23, 7.4, 5.01], [7.01, 0.37, 1.07], [10.34, 4.03, 4.8], [7.1, 6.89, 6.46], [10.13, 2.87, 8.29], [0.12, 0.64, 6.42], [3.53, 7.05, 1.3], [9.5, 6.79, 8.63], [3.0, 2.62, 5.17], [5.92, 8.74, 3.55], [2.28, 3.63, 1.28], [4.59, 0.11, 6.29], [9.58, 10.4, 9.52], [1.06, 1.25, 2.94], [1.56, 9.57, 1.31], [4.41, 5.56, 4.02], [1.7, 5.89, 6.48], [1.84, 9.02, 7.96], [4.72, 6.71, 9.35], [3.72, 3.38, 8.57], [4.41, 9.87, 9.82], [10.68, 6.54, 1.75], [1.19, 5.54, 9.82], [5.63, 4.04, 0.83], [7.0, 4.5, 8.8], [8.12, 9.91, 6.28], [9.15, 10.03, 3.01], [7.63, 5.78, 3.24], [2.85, 8.67, 4.72]], "Lu": [[7.44, 7.66, 0.26], [4.26, 1.06, 2.11], [1.31, 1.18, 10.16], [6.91, 1.23, 8.32]], "O": [[1.42, 1.19, 5.0], [10.07, 2.5, 6.22], [0.89, 1.72, 7.97], [5.72, 10.36, 2.48], [2.72, 2.52, 3.02], [5.16, 0.31, 0.13], [2.4, 0.47, 1.19], [9.19, 8.03, 6.77], [10.73, 2.72, 3.41], [8.45, 4.06, 4.04], [2.53, 10.43, 9.26], [4.93, 4.61, 9.76], [5.8, 8.35, 9.96], [8.19, 9.56, 1.26], [4.72, 9.34, 5.13], [6.71, 8.73, 6.98], [8.26, 5.57, 7.44], [5.66, 2.95, 8.15], [6.18, 2.17, 1.85], [10.56, 4.72, 8.78], [6.9, 7.5, 2.37], [4.11, 7.7, 3.16], [8.18, 2.99, 8.22], [5.76, 6.01, 7.76], [4.41, 1.19, 4.54], [5.97, 4.73, 2.77], [0.13, 10.06, 7.93], [1.59, 4.1, 5.45], [4.5, 3.95, 5.07], [10.12, 1.68, 9.93], [8.91, 0.31, 7.66], [10.62, 6.8, 10.52], [0.81, 4.97, 0.9], [9.89, 10.35, 5.12], [1.16, 7.98, 5.79], [3.14, 6.58, 5.26], [5.34, 6.34, 0.54], [3.3, 5.2, 2.29], [3.61, 8.15, 8.5], [2.67, 10.0, 6.39], [3.41, 8.92, 0.55], [8.87, 8.56, 9.48], [0.97, 7.04, 8.25], [2.79, 5.02, 7.96], [3.5, 1.98, 7.01], [6.66, 0.54, 6.18], [1.55, 7.57, 1.76], [7.64, 9.42, 4.35], [10.83, 5.74, 3.63], [7.8, 0.39, 10.13], [0.29, 10.11, 10.7], [8.4, 6.65, 4.84], [2.25, 9.88, 3.31], [5.98, 6.61, 4.74], [5.1, 0.0, 8.24], [10.91, 10.62, 2.32], [4.02, 2.86, 0.67], [8.38, 0.94, 2.55], [10.05, 8.13, 3.05], [8.79, 5.77, 1.6], [2.13, 3.42, 9.99], [0.79, 2.3, 1.14], [7.24, 3.68, 10.72], [7.93, 6.13, 9.79], [10.63, 5.72, 6.15], [2.93, 6.33, 10.41]], "Sr": [[9.37, 3.09, 1.24], [6.78, 2.29, 4.26]]}}, "density": {"method": "The volume that VASP's r²SCAN+rVV10 gave after the learned potential's quench.", "known_error": "It was 4% from the measured density (root mean square) in 45 oxide glasses and dense films.", "g_per_cm3": 9.07}, "thermal_conductivity": {"method": "Calculated by the harmonic theory of Allen and Feldman, in r²SCAN+rVV10 without spin, by our plane-wave PAW DFT code. That relaxed the cell's atoms again at its volume, to 0.003 eV/Å, and found its force constants by perturbation theory, at 500 eV and Γ. They were interpolated to 4×4×4 wavevectors, with the long-ranged forces of the Born charges. A mode's diffusivity sums its couplings to the others by the heat flux, and we gave that sum's delta function a Gaussian's standard deviation of 1.1 meV, which is four spacings of the lower half of the modes. The modes have Bose–Einstein statistics, and the structure is frozen at every temperature. Anharmonicity, the long free paths of sound waves, any electrons' heat and a film's interfaces are left out.", "known_error": "It usually reads low, and it failed its check on films. For about 55 bulk oxide glasses at room temperature, it gave a median 0.8 of the measured value, and 0.65 to 1.1 for eight in ten. About a quarter of those were measured as diffusivities, which we multiplied by our own heat capacities. For 19 oxide and nitride films the median was 0.8 too, but that range was 0.5 to 1.6, and it predicted the changes between one laboratory's films no better than assuming none. In–Zn and In–Ga–Zn oxides read 0.45 to 0.75, and no oxide of Hf or Zr could be checked. Other temperatures are nearly unchecked, and the cold values can be much lower still, as Si₃N₄'s was at 100 K.", "at_300_k_w_per_m_k": 0.805, "along_x_y_and_z_at_300_k_w_per_m_k": [0.809, 0.809, 0.797], "by_temperature_w_per_m_k": {"100 K": 0.411, "150 K": 0.555, "200 K": 0.666, "250 K": 0.747, "300 K": 0.805, "400 K": 0.878, "500 K": 0.919, "600 K": 0.944}}, "dielectric_response": {"method": "Perturbation theory in r²SCAN+rVV10 by our DFT code, on a shifted 2×2×2 mesh, with the ions' part from the harmonic modes at Γ. One soft mode can dominate that part in a cell.", "known_error": "These weren't themselves checked against measurements. In 356 oxide cells both constants were a median 2% above those of a method in VASP, whose static constant erred by about 25% against measured oxides. That one was 1.6 to 1.8 times too high for five of nine films with much La or Zr, and only 0.4 to 0.6 of the four highest measured constants, those of Nb₂O₅, SrTa₂O₆, LaLuO₃ and a bismuth borate.", "electronic_dielectric_constant": 4.2, "static_dielectric_constant": 19.5, "mean_born_charges_e": {"Hf": 4.95, "Lu": 3.81, "O": -2.49, "Sr": 2.66}}, "run_times": ["r²SCAN+rVV10 relaxation, perturbation theory with a field and Allen–Feldman sums in our DFT code (101 atoms): 1,081 s on 16 vCPUs (AMD EPYC)."]}